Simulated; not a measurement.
{"formula": "Rb2YScTe4", "space_group": "P2/m", "property": "point defect", "of": {"defect": "Zr on Y's site"}, "method": {"name": "DD-RSH-CAM supercell at one k-point, with the atoms held where r²SCAN+rVV10 left them after a search in PBEsol, and corrected for its size", "program": "VASP 6.6.1, with our DFT code for the band gap and the permittivities, and pydefect 0.10.1 for the correction", "known_error": "Seventeen donors' levels were 0.19 eV from measured ones on average, but the six deeper than 0.1 eV were 0.4 off and the worst 1.7."}, "notes": ["Charges from +1 to −3 were calculated, in a supercell of 48 atoms whose images lie 9.8 Å apart. There, at one mean-value k-point, away from Γ, VASP relaxed 20 defect structures with PBEsol, and then, with r²SCAN+rVV10, the best at each charge that the defect held. A relaxation stops, often at its first step in the second functional, once it is predicted to gain under 4 meV more in the first or 8 meV in the second, and that gain is counted. One that runs out of steps may have up to 50 meV left. The size correction (after Kumagai and Oba) uses a static permittivity of 7.7 to 15.2 by axis.", "Where Zr has a partly filled d or f shell, its levels are less sure, since its structures and spins come from semilocal functionals, and a hybrid too can misplace such a shell.", "Each charge's spin was chosen at a k-point that splits degenerate levels, and in PBEsol unless another came close there, so a higher one may be the true one. Only the nearest neighbours are listed, so longer bonds may be left out.", "The remaining notes are on the crystal's structure and ground state.", "The gap in r²SCAN+rVV10 is typically 20 to 30% too narrow, by our tests.", "With spin–orbit coupling a gap in r²SCAN+rVV10 is usually too narrow, so it needn't be nearer the real one than the gap without."], "caution": "Some of these results are doubtful; see the notes after them.", "structure": {"cell": {"a": 7.622, "b": 4.396, "c": 8.789, "beta": 106.77}, "sites": [["Rb", "1a", 0, 0, 0], ["Rb", "1e", 0.5, 0.5, 0], ["Y", "1f", 0, 0.5, 0.5], ["Sc", "1g", 0.5, 0, 0.5], ["Te", "2m", 0.2433, 0, 0.6993], ["Te", "2n", 0.2786, 0.5, 0.306]], "relaxed_in": "r²SCAN+rVV10", "starting_structure": "a calculated one from the Alexandria database"}, "values": {"host_band_gap_eV": 2.18, "stable_charges": [1, 0, -1], "transition_levels": [{"charges": "+1/0", "above_valence_band_eV": 1.4, "below_conduction_band_eV": 0.78}, {"charges": "0/-1", "above_valence_band_eV": 2.18, "below_conduction_band_eV": 0.01}]}, "ground_state": {"method": "r²SCAN+rVV10", "program": "our DFT code", "energy_above_hull_meV_per_atom": 8, "magnetic_order": "none"}, "notes_on_the_results": {"notes": ["VASP then ran DD-RSH-CAM on six of the defect's structures and on the perfect cell, with the atoms held. Those are the states that were stable in r²SCAN or might become so, with any other spin that lay lowest in PBEsol but that neither of the two could hold, and the hybrid hasn't tested any other charge. The valence-band top is the perfect cell's highest level, moved by r²SCAN's step from its k-point to the true top, and the gap of 2.2 eV is DD-RSH-CAM's by our DFT code. These values leave out spin–orbit coupling, which narrows the ground state's gap by 0.29 eV. DD-RSH-CAM's share of exact exchange falls from 100% at short range to 16% at long range, which is the inverse of the crystal's electronic permittivity, and is half way between at 0.4 Å.", "As the Fermi level rises through the gap, the defect's charge goes from +1 to 0, then −1. (+1/0) lies 1.40 eV above the valence-band top and 0.78 eV below the conduction-band bottom. (0/−1) lies 2.18 eV above the valence-band top and 0.01 eV below the conduction-band bottom.", "Counting from the valence-band top, the study from r²SCAN+rVV10's energies, in HSE06's gap of 1.8 eV, has (+1/0) at 1.19 eV; (0/−1) at 1.67 eV. That puts (+1/0) 0.57 eV and (0/−1) 0.10 eV below HSE06's conduction-band bottom.", "At a charge of +1, it has 6 Te at 2.94 Å, where Y had 6 Te at 3.08 Å. At a charge of 0, with one unpaired electron and 85% of the atoms' spin on one Zr, it has 6 Te at 2.97 to 2.99 Å, where Y had 6 Te at 3.08 Å. At a charge of −1, with two unpaired electrons and 72% of the atoms' spin on one Zr, it has 6 Te at 3.01 to 3.04 Å, where Y had 6 Te at 3.08 Å.", "In DD-RSH-CAM some of the charge is in a band at a charge of −3, so that state is left out.", "The level (0/−1) lies so near the conduction-band bottom that the charge −1 may not be stable."]}, "run_times": {"this_property": ["Our DFT code, r²SCAN DFPT permittivity and Born charges with their ground state (8 atoms, 80 k-points, further k-points of its own for the field's response): 51 s on 16 vCPUs (Intel Xeon).", "Our DFT code, RPA@r²SCAN dielectric matrix at one q-point with its ground state (8 atoms, 2 k-points, 1,176 empty bands, 150 eV screening cutoff): 33 s on 16 vCPUs (Intel Xeon).", "Our DFT code, DD-RSH-CAM single point (8 atoms, 48 k-points): 1.9 min on 16 vCPUs (Intel Xeon).", "Our DFT code, DD-RSH-CAM's screened stand-in single point with band energies (8 atoms, 48 k-points, bands at 2 k-points): 61 s on 16 vCPUs (AMD EPYC).", "Our DFT code, r²SCAN single point, 2 runs (8 atoms): 12 s (36 k-points) and 16 s (140 k-points) on 4 vCPUs (Intel Xeon).", "Our DFT code, r²SCAN single point with band energies (8 atoms, 36 k-points, bands at 96 k-points): 5 s on 16 vCPUs (AMD EPYC).", "Our DFT code, r²SCAN single point with band energies, 2 runs (8 atoms): 12 s (36 k-points, bands at 21 k-points) and 15 s (72 k-points, bands at 4 k-points) on 4 vCPUs (Intel Xeon).", "Our DFT code, HSE06 single point with band energies (8 atoms, 48 k-points, bands at 2 k-points): 2.4 min on 16 vCPUs (Intel Xeon).", "Our DFT code, r²SCAN DFPT Γ-point phonons, permittivity and Born charges with their ground state (8 atoms, 80 k-points, further k-points of its own for the field's response): 43 s on 16 vCPUs (AMD EPYC).", "pydefect, finite-size charge corrections, 33 runs: 2 to 6 s each on 4 vCPUs (AMD EPYC), summing to 1.9 min.", "Its runs, timed or not, include those on the perfect crystal, and the semilocal search for the defect's structures."]}}